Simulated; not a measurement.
{"property": "migration barrier of a dopant or an impurity", "host": "ZrSiO4", "host_structure": "zircon-type", "guest": "Pd", "defect": "interstitial Pd", "charge": 0, "unpaired_electrons": 0, "choice_of_charge": "A rough first look in r²SCAN tried the charges +2, +1 and 0. This one was taken as the lowest of those over part of the gap. It needn't be the stable one at a given Fermi level.", "definition": "The highest point of the lowest path that was found on which the guest can travel without end in at least one direction, counted from the defect's lowest form (a form is a relaxed local minimum), at a fixed charge and spin. As for diffusion in equilibrium, the path needn't pass through that form, though a guest that starts there has to get out of it first. The guest may take a host atom's site while that atom stays beside it (within 3.3 Å for the lowest form, unless the path has a lower one, and about 4.7 Å on the way, or 0.3 Å more in the larger cell). It leaves out the energy to form the defect, and any trapping at others.", "method": "Plane-wave PAW DFT in our DFT code, on the host's r²SCAN lattice, with the supercell fixed and all atoms free. Forms were relaxed from many starts and joined by climbing-image elastic bands, in r²SCAN at 420 eV, in 96 sites with one mean-value k-point. The search then went on from its low forms and hops in 324 sites with the Γ point. In all it took 61 relaxations and 39 bands in r²SCAN. r²SCAN's barrier is from single points on the deciding structures, at 520 eV with one mean-value k-point. HSE06's adds to each of those the change from r²SCAN to HSE06 in the 96-site cell, where both relaxed the forms and the bands. HSE06 had no search of its own. The barrier has no spin polarisation. Single points at 420 eV, with the searches' k-points, then tested the lowest form and the highest saddle against r²SCAN's triplet and, if that lay under 2.5 eV above, against a start with opposite spins. Warnings about magnetism can come from those. There is no zero-point, thermal, spin–orbit or added dispersion term.", "known_errors": "Against measured barriers of interstitials, r²SCAN missed 13 in covalent semiconductors, mostly silicon, by 0.11 eV on average (at worst 0.75 too low); 5 of H, Li and He in TiO₂, SnO₂ and In₂O₃ by 0.42 eV on average (at worst 1.15 too low); and 10 loosely measured ones, most in nitrides, by 0.43 eV on average (at worst 1.15 too low). HSE06 did about as well. None was of a halogen or in HfO₂, ZrO₂ or Al₂O₃, and a measured barrier can include trapping or be along a harder direction. The search can miss a lower form or path. A second one, with other random starts and twice the effort, moved 3 of 97 barriers by over 0.1 eV. VASP, on the same structures, came within 0.02 eV of 18 r²SCAN barriers of closed-shell defects in hosts with a gap, on average, and 0.11 at worst.", "migration_barrier_eV": {"r2SCAN": 0.06, "HSE06": 0.03}, "r2SCAN_barrier_is_for_travel": "along [0 0 1]", "directions": {"about": "These are r²SCAN's as relaxed, and those by extent count from form A. Directions and planes are in the conventional cell, and stand for their equivalents, which together may span more dimensions than one path does. All but the lowest had a lighter search, and so are upper bounds.", "r2SCAN_barriers_by_extent_of_travel_eV": {"along [0 0 1]": 0.06, "in all three dimensions": 2.34}}, "path": {"about": "Structures and energies here are r²SCAN's as relaxed, before the final single points, and energies count from form A. A letter stands for all of a form's copies by symmetry, and a hop may be taken either way. Up to five of the lowest forms are listed, with those on the path. Other atoms than those named may lie well off their sites.", "forms": {"A": {"r2SCAN_energy_eV": 0.0, "is": "Pd between the sites. Nearest to the guest are 2 O at 2.07 to 2.08 Å, 2 O at 2.40 to 2.41 Å and 2 Si at 2.44 to 2.47 Å."}, "B": {"r2SCAN_energy_eV": 0.01, "is": "Pd between the sites. Nearest to the guest are 3 O at 2.10 to 2.20 Å, 1 Si at 2.37 Å, 2 O at 2.46 to 2.50 Å and 1 Zr at 2.56 Å."}}, "hops": [{"hop": 1, "between": ["A", "B"], "largest_moves": "Pd by 0.4 Å", "r2SCAN_energies_along_it_eV": [0.0, 0.0, 0.01, 0.01, 0.01]}, {"hop": 2, "between": ["B", "B"], "largest_moves": "Pd by 0.8 Å", "r2SCAN_energies_along_it_eV": [0.01, 0.05, 0.06, 0.05, 0.01], "is_the_highest": true}], "a_sequence_of_hops_that_repeats": [1, 2, 1], "at_the_highest_saddle": "Nearest to the guest are 4 O at 2.16 to 2.26 Å, 1 Si at 2.45 Å and 1 Zr at 2.56 Å."}, "r2SCAN_as_relaxed_by_sites_in_the_supercell_eV": {"96": 0.06, "324": 0.06, "96, for the larger cell's form and saddle": 0.06}, "structures": {"about": "The cells are the host's r²SCAN ones. The atoms are those within 4.5 Å of the guest, in Å from it, as r²SCAN relaxed them. The saddle needn't lie beside the lowest form.", "space_group": "I4_1/amd (141)", "conventional_cell_ang": [[6.624, 0.0, 0.0], [0.0, 6.624, 0.0], [0.0, 0.0, 5.988]], "supercell_ang": [[-9.935, 9.935, 8.982], [9.935, -9.935, 8.982], [9.935, 9.935, -8.982]], "lowest_form": ["Pd 0.00 0.00 0.00", "O -2.02 0.34 -0.31", "O 2.03 0.34 0.30", "O -0.42 -2.04 1.20", "O 0.47 -2.04 -1.20", "Si -1.68 1.58 0.78", "Si 1.73 1.58 -0.79", "O -0.49 1.71 1.92", "O 0.53 1.70 -1.92", "Zr -1.70 -1.91 -0.77", "Zr 1.74 -1.91 0.76", "O -1.61 -0.60 -2.64", "O 1.65 -0.60 2.64", "Zr -1.66 1.52 -2.26", "Zr 1.69 1.52 2.26", "O -1.64 2.75 -0.34", "O 1.68 2.75 0.34", "Si -1.65 -1.86 2.25", "Si 1.69 -1.86 -2.25", "O -2.86 -1.85 1.17", "O 2.90 -1.85 -1.17", "O -1.61 -0.60 3.27", "O 1.66 -0.60 -3.28", "O -2.89 1.57 1.86", "O 2.93 1.57 -1.86", "O -1.68 -3.96 -0.35", "O 1.72 -3.96 0.35", "O -3.76 -1.84 -1.18", "Zr -1.65 1.52 3.76", "O 3.80 -1.84 1.18", "Zr 1.69 1.52 -3.76", "O -1.68 -3.05 -2.69", "O 1.72 -3.05 2.68", "O -0.42 1.49 -4.18", "O 0.46 1.49 4.17", "Si -1.64 -1.81 -3.74", "O -3.76 1.55 -1.86", "Si 1.68 -1.81 3.74", "O 3.80 1.54 1.85"], "highest_saddle": ["Pd 0.00 0.00 0.00", "O -2.07 -0.38 0.48", "O 0.38 2.07 -0.48", "O 0.50 -1.90 -1.11", "O 1.90 -0.50 1.11", "Si 1.73 -1.73 0.00", "Zr -1.81 1.81 0.00", "O -0.50 1.82 1.95", "O -1.82 0.50 -1.95", "Zr -1.75 -1.62 -1.51", "Zr 1.62 1.75 1.51", "Si -1.77 -1.62 1.51", "Si 1.62 1.77 -1.51", "O -0.50 -1.56 2.54", "O 1.56 0.50 -2.54", "O -1.71 -2.81 0.42", "O 2.81 1.71 -0.42", "O 1.66 -2.89 1.11", "O 2.90 -1.66 -1.11", "O 1.58 0.49 3.40", "O -0.49 -1.58 -3.40", "Zr 1.63 -1.63 3.00", "Zr 1.63 -1.63 -3.00", "Si -1.72 1.75 3.00", "Si -1.75 1.72 -3.00", "O -2.95 1.79 1.94", "O -1.79 2.95 -1.94", "O -3.86 1.75 -0.41", "O -1.75 3.87 0.41", "O -2.94 -1.68 2.62", "O 1.68 2.95 -2.63", "O -3.83 -1.65 -1.11", "O 1.65 3.84 1.11", "O -1.73 0.51 4.05", "O -0.51 1.73 -4.05"]}, "warnings_in_any_run_including_those_set_aside": {"cutoff_below_recommended": "The cutoff of 420 eV is below the recommended 500 eV.", "changed_orbitals": "An atom's p, d or f electrons moved to other orbitals or atoms between two SCF runs.", "barrier_in_doubt": "The path is highest at an end point, so it has no barrier, to the accuracy of force_tolerance.", "neb_end_point": "The last end point is at least 0.019 eV higher than another geometry on the same side of the energy maximum, so the barrier from this end point is underestimated."}, "run_times": ["a first look at one charge, with several r²SCAN relaxations side by side, in our DFT code (97 atoms): 426 s on 16 vCPUs (AMD EPYC).", "a stretch of the search, which is many r²SCAN relaxations and elastic bands, in our DFT code, 2 runs (97 to 325 atoms): 2,528 to 3,551 s each on 16 vCPUs (AMD EPYC).", "r²SCAN single point, in our DFT code, 2 runs (97 atoms): 18 to 20 s each on 16 vCPUs (AMD EPYC).", "r²SCAN single point, at the higher cutoff and on the finer mesh, in our DFT code, 4 runs (325 atoms): 111 to 126 s each on 16 vCPUs (AMD EPYC).", "relaxations in r²SCAN and then in HSE06, in our DFT code, 2 runs (97 atoms): 60 to 102 s each on 16 vCPUs (AMD EPYC).", "elastic bands in r²SCAN and then in HSE06, with their ends' relaxations, in our DFT code, 2 runs (97 atoms): 339 to 385 s each on 16 vCPUs (AMD EPYC).", "HSE06 single point, in our DFT code (97 atoms): 59 s on 16 vCPUs (AMD EPYC).", "r²SCAN single points that test a closed shell against spin-polarised states, in our DFT code, 3 runs (97 to 325 atoms): 53 to 230 s each on 16 vCPUs (AMD EPYC)."]}